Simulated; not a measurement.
{"formula": "Ba2AgSb", "space_group": "Fm-3m", "property": "Mössbauer parameters", "of": {"nucleus": "121Sb"}, "method": {"name": "r²SCAN+rVV10", "program": "dft", "known_error": "In our tests its isomer shifts missed 16 measured ones by 0.5 mm/s on average, and its quadrupole couplings missed 83 measured ones of various elements, three of them Sb's, by 10% in the median."}, "notes": ["The parameters are for atoms at rest. Velocities are for the γ ray of 37.13 keV.", "The isomer shift is against InSb, from the density at the nucleus by a straight line that is fitted to the measured shifts of 16 sites. In our tests that line put InSb itself at +0.47 mm/s, and not at zero. How well it ranks similar crystals hasn't been tested.", "The values leave out spin–orbit coupling."], "caution": "The crystal's structure or ground state is in some doubt; see the notes after the results.", "values": {"sites": {"Sb": {"isomer_shift_mm_per_s": 0.8, "quadrupole_coupling_mm_per_s": 0}}}, "structure": {"cell": {"a": 8.259}, "sites": [["Ba", "8c", 0.25, 0.25, 0.25], ["Ag", "4a", 0, 0, 0], ["Sb", "4b", 0.5, 0.5, 0.5]], "relaxed_in": "r²SCAN+rVV10", "starting_structure": "a calculated one from the Alexandria database"}, "ground_state": {"method": "r²SCAN+rVV10", "program": "dft", "energy_above_hull_meV_per_atom": 48, "magnetic_order": "none"}, "notes_on_the_results": {"notes": ["By Löwdin's projections, Sb's valence shell holds 1.54 s and 3.89 p electrons. These counts move charge from anions to cations, so they compare only between sites with like neighbours, and to about 0.03 electron. In a few test crystals an s electron was worth about −19 mm/s of shift, and a p electron +1.", "The remaining notes are on the crystal's structure and ground state.", "In r²SCAN+rVV10, a gap as narrow as this crystal's is often half the real one, or less."]}, "run_times": {"this_property": ["r²SCAN+rVV10 single point with electric field gradients (4 atoms, 7×7×7 k-mesh): 6 s on 4 vCPUs (AMD EPYC).", "r²SCAN+rVV10 single point (4 atoms, 7×7×7 k-mesh): 6 s on 4 vCPUs (AMD EPYC).", "Together these used 48 vCPU-seconds."]}}